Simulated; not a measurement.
{"formula": "Lu3B5O12", "space_group": "Pmna", "property": "point defect", "of": {"defect": "Mg on Lu's site", "site": ["Lu", "8i", 0.1354, 0.0028, 0.3064]}, "method": {"name": "DD-RSH-CAM supercell at one k-point, with the atoms held where r²SCAN left them after a search in PBEsol, and corrected for its size", "program": "VASP 6.6.1, with our DFT code for the band gap and the permittivities, and pydefect 0.10.1 for the correction", "known_error": "Four deep acceptors' levels were 0.4 to 1.2 eV deeper than measured."}, "notes": ["Only the nearest neighbours are listed, so longer bonds may be left out.", "In our tests on nine oxides of Zn, Cd or main-group metals, DD-RSH-CAM's gap was always wider than the measured one, by 0.7 eV on average. So this gap may be too wide, and levels may lie nearer one edge or both than is given.", "The remaining notes are on the crystal's structure and ground state.", "The measured crystal that matches it was made under high pressure, and may be only metastable at normal pressure.", "The gap in r²SCAN is typically 20 to 30% too narrow, by our tests."], "caution": "Some of these results are doubtful; see the notes after them.", "structure": {"cell": {"a": 12.728, "b": 4.573, "c": 12.424}, "sites": [["Lu", "4e", 0.1322, 0, 0], ["Lu", "8i", 0.1354, 0.0028, 0.3064], ["B", "4f", 0.3384, 0.5, 0], ["B", "4h", 0, 0.4575, 0.3736], ["B", "4h", 0, 0.4628, 0.1492], ["B", "8i", 0.2019, 0.4677, 0.8491], ["O", "4g", 0.25, 0.66, 0.25], ["O", "4h", 0, 0.2394, 0.6398], ["O", "4h", 0, 0.242, 0.0697], ["O", "4h", 0, 0.3043, 0.2613], ["O", "8i", 0.0949, 0.3396, 0.855], ["O", "8i", 0.0959, 0.335, 0.4257], ["O", "8i", 0.2041, 0.2215, 0.1517], ["O", "8i", 0.2331, 0.3087, 0.5644]], "relaxed_in": "r²SCAN", "starting_structure": "a measured one from the Crystallography Open Database"}, "values": {"host_band_gap_eV": 8.99, "stable_charges": [0, -1], "further_charges_may_be_stable": true, "transition_levels": [{"charges": "0/-1", "above_valence_band_eV": 2.05, "below_conduction_band_eV": 6.94}]}, "ground_state": {"method": "r²SCAN", "program": "our DFT code", "energy_above_hull_meV_per_atom": 0, "magnetic_order": "none"}, "notes_on_the_results": {"notes": ["Charges from +1 to −1 were calculated, in a supercell of 160 atoms whose images lie 9.1 Å apart. There, at one mean-value k-point, away from Γ, VASP relaxed ten defect structures with PBEsol, and then, with r²SCAN, the best at each charge that the defect held. A relaxation stops, often at its first step in the second functional, once it is predicted to gain under 4 meV more in the first or 8 meV in the second, and that gain is counted. One that runs out of steps may have up to 50 meV left. The size correction (after Kumagai and Oba) uses a static permittivity of 9.6 to 10.1 by axis. Of two sites it is on the one that is lowest at a charge of −1, by 0.77 eV in PBEsol. Its other charges were started only there, and on another site its levels may differ.", "VASP then ran DD-RSH-CAM on three of the defect's structures and on the perfect cell, with the atoms held. Those are the states that were stable in r²SCAN or might become so, and the hybrid hasn't tested any other charge. The valence-band top is the perfect cell's highest level, moved by r²SCAN's step from its k-point to the true top, and the gap of 9.0 eV is DD-RSH-CAM's by our DFT code. DD-RSH-CAM's share of exact exchange falls from 100% at short range to 29% at long range, which is the inverse of the crystal's electronic permittivity, and is half way between at 0.3 Å.", "As the Fermi level rises through the gap, the defect's charge goes from 0 to −1. (0/−1) lies 2.05 eV above the valence-band top and 6.94 eV below the conduction-band bottom. No positive state was found to be stable in the gap (but no starting structure put a second hole into the first one's distortion).", "Counting from the valence-band top, the study from r²SCAN's energies, in HSE06's gap of 7.2 eV, has (0/−1) at 1.38 eV. That puts (0/−1) 5.79 eV below HSE06's conduction-band bottom. That study's energy at a charge of 0 isn't plain r²SCAN's, whose self-interaction tends to spread a carrier. The trapped hole's energy is taken from its orbital, as calculated in the same structure without that carrier.", "At a charge of −1, it has 7 O at 2.04 to 2.52 Å, where Lu had 8 O at 2.16 to 2.60 Å (of which 1 O is now 2.87 Å away). At a charge of 0, with one unpaired electron and 81% of the atoms' spin on one O, it has 7 O at 2.03 to 2.62 Å, where Lu had 8 O at 2.16 to 2.60 Å (of which 1 O is now 2.83 Å away).", "At a charge of +1, DD-RSH-CAM leaves a force of 1.3 eV/Å, net of any in the perfect cell, on an atom of a localised state that misses being stable by 0.04 eV, so that state might gain up to some tenths of an eV by relaxing. With self-interaction taken out, the study in r²SCAN traps a hole 1.38 eV from the valence-band top, at a charge of 0. Methods can differ by half an eV or more on such a carrier, even on one structure."]}, "run_times": {"this_property": ["Our DFT code, r²SCAN DFPT permittivity and Born charges with their ground state (80 atoms, 12 k-points, further k-points of its own for the field's response): 1.7 min on 16 vCPUs (Intel Xeon).", "Our DFT code, RPA@r²SCAN dielectric matrix at one q-point with its ground state (80 atoms, 2 k-points, 3,016 empty bands, 100 eV screening cutoff): 13 min on 16 vCPUs (Intel Xeon).", "Our DFT code, DD-RSH-CAM single point (80 atoms, 8 k-points): 4.2 min on 32 vCPUs (Intel Xeon).", "Our DFT code, DD-RSH-CAM's screened stand-in single point with band energies (80 atoms, 8 k-points, bands at 2 k-points): 6.7 min on 32 vCPUs (Intel Xeon).", "Our DFT code, r²SCAN single point (80 atoms, 12 k-points): 9 s on 16 vCPUs (AMD EPYC).", "Our DFT code, HSE06 single point with band energies (80 atoms, 8 k-points, bands at 2 k-points): 5.3 min on 32 vCPUs (Intel Xeon).", "Our DFT code, r²SCAN single point with band energies (80 atoms, 32 k-points, bands at 4 k-points): 22 s on 16 vCPUs (AMD EPYC).", "Our DFT code, r²SCAN DFPT Γ-point phonons, permittivity and Born charges with their ground state (80 atoms, 12 k-points, further k-points of its own for the field's response): 4.2 min on 16 vCPUs (AMD EPYC).", "pydefect, finite-size charge corrections, 22 runs: 2 to 14 s each on 4 vCPUs, summing to 91 s.", "Its runs, timed or not, include those on the perfect crystal, and the semilocal search for the defect's structures."]}}